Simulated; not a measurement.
{"formula": "Bi2MnTiO6", "space_group": "Pm", "property": "relaxed structure and formation energy", "method": {"name": "r²SCAN+U (U = 1.7 eV on Mn and 1.4 eV on Ti)", "program": "dft", "known_error": "On oxides and halides with a U in our tests, it missed measured formation enthalpies by 0.03 eV per atom and volumes by 1% on average. Its competing phases and elements may have used any of our builds. Put on one zero, their energies agreed within 0.13 meV per atom in nine of ten, but about one magnetic run in fifty ended in another state."}, "notes": ["A learned potential took the relaxation's first steps, and DFT finished it. No distortion of lower symmetry was looked for, except any that an order of spins or orbitals brings, so the crystal may be unstable against one.", "The values with spin–orbit coupling rest on a further run, with no atom moved and the spins started along c. All the others leave it out. In our tests on four compounds of Pb, formation energies lay 0.12 eV per atom below measured enthalpies on average without the coupling, and 0.03 below with it.", "The hull is built from a list of measured and predicted phases of these elements, in the same method. Most of those were relaxed by a learned potential and then loosely by DFT, which in a few left the potential's cell as it was.", "The energies of the metals with a U, and of O₂, F₂ and Cl₂, each have a shift that is fitted to measured formation enthalpies.", "A label such as Bi1 counts that element's sites, in the structure's order.", "The formation energy is relative to rhombohedral Bi, Mn's fitted energy, Ti's fitted energy and O₂'s fitted energy.", "Our list of phases has no other structure of this formula, so none was compared.", "Its gap is called direct or indirect in the zone of the magnetic cell, which is twice as large as the crystal's primitive cell and folds its bands.", "In our tests on oxides, the gap in r²SCAN with a U missed measured ones by 0.5 eV on average, and was about as often too wide as too narrow.", "With spin–orbit coupling a gap in r²SCAN+U is usually too narrow, so it needn't be nearer the real one than the gap without.", "r²SCAN+U can choose the wrong magnetic order, or give one to a crystal that really has none."], "values": {"formation_energy_eV_per_atom": -2.072, "energy_above_hull_meV_per_atom": 37, "band_gap_eV": 1.72, "gap_is_direct": false, "least_direct_gap_eV": 1.8, "density_g_per_cm3": 7.08, "volume_Å3_per_atom": 14.46, "magnetic_order": "antiferromagnetic", "kind_of_order_is_decided_in_this_method": true, "net_moment_μB_per_formula_unit": 0.0, "formation_energy_with_spin_orbit_eV_per_atom": -1.984, "band_gap_with_spin_orbit_eV": 1.5, "dimensions_of_bonding": 3, "is_polar": true, "nearest_neighbours_Å": {"Ti–O": 1.77, "Mn–O": 1.99, "Bi–O": 2.13}, "neighbours": {"Bi1": "7 O (3 at 2.13 to 2.20, 2 at 2.64 and 2 at 2.99 Å) [BiO₃ trigonal pyramid; 1 more O at 3.51 Å]", "Bi2": "7 O (5 at 2.19 to 2.57 and 2 at 2.90 Å) [1 more O at 3.38 Å]", "Mn": "5 O (1 at 1.99, 2 at 2.08 and 2 at 2.21 Å) [MnO₅ square pyramid]", "Ti": "5 O (1 at 1.77, 2 at 1.94 and 2 at 1.96 Å) [TiO₅ square pyramid]", "O1": "1 Mn at 1.99 Å and 3 Bi (1 at 2.13 and 2 at 2.90 Å)", "O2": "1 Ti at 1.77 Å and 3 Bi (1 at 2.57 and 2 at 2.99 Å)", "O3": "1 Ti at 1.94 Å, 1 Mn at 2.08 Å and 2 Bi at 2.19 and 2.64 Å", "O4": "1 Ti at 1.96 Å, 2 Bi at 2.20 and 2.42 Å and 1 Mn at 2.21 Å"}, "shortest_distances_of_other_pairs_Å": {"Bi–Ti": 3.19, "Bi–Mn": 3.28, "Bi–Bi": 3.7, "Mn–Ti": 3.77}, "lowest_mixture_of_other_formulas": [{"formula": "Bi12TiO20", "space_group": "I23", "share_of_atoms": 0.54, "formation_energy_eV_per_atom": -1.561, "structure_is_from": "the Materials Project"}, {"formula": "MnTiO3", "space_group": "R-3", "share_of_atoms": 0.418, "formation_energy_eV_per_atom": -2.84, "structure_is_from": "the Materials Project"}, {"formula": "Mn3O4", "space_group": "I4_1/amd", "share_of_atoms": 0.038, "formation_energy_eV_per_atom": -2.061}, {"formula": "Bi", "share_of_atoms": 0.004}], "energy_above_that_mixture_meV_per_atom": 37}, "structure": {"cell": {"a": 4.911, "b": 5.429, "c": 5.43, "beta": 92.76}, "sites": [["Bi", "1a", 0, 0, 0], ["Bi", "1b", 0.0248, 0.5, 0.5374], ["Mn", "1a", 0.4445, 0, 0.5689], ["Ti", "1b", 0.4206, 0.5, 0.0874], ["O", "1a", 0.8473, 0, 0.6255], ["O", "1b", 0.7814, 0.5, 0.1084], ["O", "2c", 0.2894, 0.2669, 0.3243], ["O", "2c", 0.2864, 0.2593, 0.8407]], "relaxed_in": "r²SCAN+U (U = 1.7 eV on Mn and 1.4 eV on Ti)", "before_relaxation": {"source": "a calculated one from the Alexandria database", "space_group": "Pm", "cell": {"a": 5.054, "b": 5.464, "c": 5.485, "beta": 94.11}, "sites": [["Bi", "1a", 0, 0, 0], ["Bi", "1b", 0.0155, 0.5, 0.5309], ["Mn", "1a", 0.4334, 0, 0.5737], ["Ti", "1b", 0.4098, 0.5, 0.0901], ["O", "1a", 0.8341, 0, 0.6224], ["O", "1b", 0.7639, 0.5, 0.1231], ["O", "2c", 0.2769, 0.2658, 0.3216], ["O", "2c", 0.2802, 0.2596, 0.8413]]}}, "notes_on_the_results": {"notes": ["Through its 7 O, Bi1 shares edges with 4 Bi, 2 Mn and 2 Ti, and corners with 2 Bi, 1 Mn and 2 Ti. Through its 7 O, Bi2 shares edges with 4 Bi, 2 Mn and 2 Ti, and corners with 2 Bi, 2 Mn and 1 Ti. Through its 5 O, Mn shares edges with 4 Bi, and corners with 3 Bi and 4 Ti. Through its 5 O, Ti shares edges with 4 Bi, and corners with 3 Bi and 4 Mn.", "Occupations of the d shells' natural orbitals, out of 1 for each spin, with U = 1.7 eV on Mn and 1.4 eV on Ti: Mn, majority 1.00, 0.99 × 2, 0.98 × 2 and minority 0.09, 0.08, 0.05 × 2, 0.03; Ti, 0.28, 0.27, 0.23, 0.21, 0.12 in both spins."]}, "run_times": {"relaxation_and_ground_state": ["The learned potential PET-OMat, first guess at the structure, which DFT may not use (10 atoms): 13 s on 4 vCPUs (AMD EPYC).", "r²SCAN+U single point, 14 runs (spin-polarised): from 10 s (10 atoms, 60 k-points, light settings) to 27 s (20 atoms, 40 k-points, light settings) on 4 vCPUs (AMD EPYC), summing to 4.3 min.", "r²SCAN+U single point, 3 runs (spin-polarised): from 13 s (10 atoms, 280 k-points) to 28 s (20 atoms, 144 k-points) on 16 vCPUs (AMD EPYC), summing to 60 s.", "r²SCAN+U relaxation (10 atoms, 72 k-points, spin-polarised, 8 steps): 15 s on 16 vCPUs (AMD EPYC).", "r²SCAN+U single point with band energies, 3 runs (20 atoms, spin-polarised): from 14 s (3×3×3 k-mesh, bands at 11 k-points) to 39 s (144 k-points, bands at 65 k-points) on 16 vCPUs (AMD EPYC), summing to 78 s.", "r²SCAN+U+SOC single point with band energies, 2 runs (20 atoms, 3×3×3 k-mesh): 25 s (bands at 11 k-points) and 25 s (with a search for the band edges over many further k-points) on 16 vCPUs (AMD EPYC).", "Together these used 72 vCPU-minutes."]}}